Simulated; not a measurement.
{"formula": "CsRb3Os2O8", "space_group": "P-3m1", "property": "effective masses", "method": {"name": "r²SCAN without spin–orbit coupling or phonons, as the bare bands' conductivity masses, averaged over each edge's carriers at 300 K", "program": "The DFT code and BoltzTraP2 26.3.1"}, "notes": ["A carrier's mass is the harmonic mean over directions.", "The distance to the next band is the least at one k-point, among the states within 0.1 eV of the edge.", "The masses are averaged over magnetic domains.", "Spin–orbit coupling on its heavy atoms can change the masses markedly.", "The moments are held in their order, which a real crystal may have lost at 300 K. Another order, even of nearly the same energy, can halve or double a heavy mass.", "Values are capped at 50 mₑ. A heavier mass is only rough, and the interpolation's noise can make it far too light.", "The remaining notes are on the crystal's structure and ground state.", "With spin–orbit coupling a gap in r²SCAN is usually too narrow, so it needn't be nearer the real one than the gap without.", "The magnetic orders were compared without spin–orbit coupling, which is strong on Os, and can change which is lowest.", "r²SCAN can choose the wrong magnetic order, or give one to a crystal that really has none."], "caution": "Some of these results are doubtful; see the notes after them.", "values": {"electron_mass_mₑ": 13, "electron_masses_by_direction_mₑ": {"in the ab plane": 11, "along c": 23}, "electron_density_of_states_mass_mₑ": 12, "effective_density_of_conduction_states_at_300_K_per_cm3": 1e+21, "distance_to_the_next_conduction_band_of_its_spin_eV": 0.0, "hole_mass_mₑ": 21, "hole_masses_by_direction_mₑ": {"in the ab plane": 15, "along c": "over 50"}, "hole_density_of_states_mass_mₑ": 18, "effective_density_of_valence_states_at_300_K_per_cm3": 1.9e+21, "distance_to_the_next_valence_band_of_its_spin_eV": 0.0}, "structure": {"cell": {"a": 6.327, "c": 8.915}, "sites": [["Cs", "1a", 0, 0, 0], ["Rb", "1b", 0, 0, 0.5], ["Rb", "2d", "1/3", "2/3", 0.1919], ["Os", "2d", "1/3", "2/3", 0.6856], ["O", "2d", "1/3", "2/3", 0.487], ["O", "6i", 0.1819, 0.8181, 0.7637]], "relaxed_in": "r²SCAN", "starting_structure": "a calculated one from the Alexandria database"}, "ground_state": {"method": "r²SCAN", "program": "dft", "energy_above_hull_meV_per_atom": 89, "magnetic_order": "antiferromagnetic"}, "notes_on_the_results": {"notes": ["Holes: 15.4 mₑ in the ab plane and 89 along c, with a harmonic mean of 21.2. Their density-of-states mass, with all bands and valleys, is 18.1 mₑ. At the edge's own wavevector, the next band of its spin lies 0.01 eV lower. Among the states within 0.1 eV of the edge, that vertical distance falls to zero.", "The gap of these bands, 1.33 eV, is well under HSE06's, 2.52, so their edges may be other states than the real ones, or have other shapes.", "The magnetic cell is twice as large as the crystal's primitive cell. That folds the bands, so the next band can be the same one, brought from another wavevector.", "The remaining notes are on the crystal's structure and ground state.", "Without a U, the gap in r²SCAN of a compound with moments on an open d shell can be several times too narrow."], "on_the_method": {"known_error": "We have no test on magnets or on bands as narrow as its electrons' and holes', whose masses depend strongly on the functional, and whose real carriers often hop as small polarons."}}, "run_times": {"this_property": ["r²SCAN single point with band energies, 6 runs (28 atoms, 72 k-points, spin-polarised): from 21 s (bands at 2 k-points) to 3.0 min (bands at 320 k-points) on 16 vCPUs (Intel Xeon), summing to 11 min.", "BoltzTraP2, band interpolation and Boltzmann transport (28 atoms, 18 bands, 360 irreducible k-points): 5 s on 4 vCPUs (AMD EPYC).", "Together these used 3.0 vCPU-hours."]}}